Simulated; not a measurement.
{"formula": "LaFeIn2", "space_group": "Cmcm", "property": "electric field gradients and quadrupole couplings", "method": {"name": "r²SCAN", "program": "dft", "known_error": "In our tests on 74 crystals, none a known magnet or with a U, 83 quadrupole couplings lay typically 10% from the measured ones, but small ones can be far off, and in four salts with nearly degenerate d orbitals Fe's Mössbauer splittings were mostly 1.6 to 3 times too large."}, "notes": ["The gradients are for atoms at rest. Vzz is the tensor's principal value of largest size. A coupling is the size of eQVzz/h, for the isotope's tabulated quadrupole moment Q (Stone, IAEA, INDC(NDS)-0833, 2021).", "Spin–orbit coupling is left out, which can move the gradients at and beside In. In our tests it moved some heavy elements' by next to nothing, and Bi's in Bi₂Se₃ by over half.", "The gradients are those of the magnetic state, whose order, uneven filling of the orbitals or slight distortion can give a site a gradient or an asymmetry that the structure's symmetry forbids. Where it makes a site's atoms differ, the largest is given. An NQR line leaves out the hyperfine field of that order, which would split it.", "The remaining notes are on the crystal's structure and ground state.", "r²SCAN puts the magnetic metals Cr, Fe and Co too low in energy beside many of their compounds, so one that has been made can seem unstable, most of all where that element is among its competing phases.", "r²SCAN can give a metal moments that are too large, or that the real one lacks, and can choose the wrong order."], "caution": "Some of these results are doubtful; see the notes after them.", "values": {"sites": {"La": {"Vzz_1e21_V_per_m2": 5.59, "asymmetry": 0.16, "isotope": "139La", "quadrupole_coupling_size_MHz": 27.8, "highest_NQR_line_MHz": 5.95}, "Fe": {"Vzz_1e21_V_per_m2": -3.49, "asymmetry": 0.62}, "In": {"Vzz_1e21_V_per_m2": 10.2, "asymmetry": 0.14, "Vzz_axis": "at 81° to its shortest bond (to Fe)", "isotope": "115In", "quadrupole_coupling_size_MHz": 190, "highest_NQR_line_MHz": 31.7}}}, "structure": {"cell": {"a": 4.434, "b": 11.384, "c": 7.614}, "sites": [["La", "4c", 0, 0.0655, 0.25], ["Fe", "4c", 0, 0.79, 0.25], ["In", "8f", 0, 0.352, 0.0524]], "relaxed_in": "r²SCAN", "starting_structure": "a guess, made by putting other elements into a known structure and scaling its cell"}, "ground_state": {"method": "r²SCAN", "program": "dft", "energy_above_hull_meV_per_atom": 241, "magnetic_order": "antiferromagnetic"}, "notes_on_the_results": {"notes": ["Among the atoms of In, Vzz lies along 2 different directions.", "By Löwdin's projections, In's p orbital along the axis of Vzz holds 0.71 electrons, and the two across it 0.83 each on average. These counts move charge from anions to cations, so they compare only between sites with like neighbours, and to about 0.03 electron. In our tests an imbalance of under 0.2 electron followed the gradient poorly.", "At La and Fe, a coarser mesh of k-points may change the gradient by up to a quarter, or by 0.04 × 10²¹ V/m² where it is small."]}, "run_times": {"this_property": ["r²SCAN single point with electric field gradients, 2 runs (16 atoms, spin-polarised): 82 s (240 k-points) and 2.3 min (480 k-points) on 16 vCPUs (AMD EPYC).", "r²SCAN single point (16 atoms, 270 k-points, spin-polarised): 1.7 min on 16 vCPUs (AMD EPYC).", "Together these used 85 vCPU-minutes."]}}